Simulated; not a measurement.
{"formula": "Gd3GaO", "space_group": "Pm-3m", "property": "orbital make-up of the electronic states", "method": {"name": "r²SCAN, with Löwdin's projections of the states", "program": "our DFT code", "known_error": "In our tests on 61 crystals, our DFT code and VASP agreed within 0.05 eV on a centre and 1 point on a share nine times in ten, but another choice of orbitals often changes a share by 10 to 60% of itself, and typically moves a centre by 0.1 eV, or by 0.3 for an early metal's d and 0.7 for a metal's p."}, "notes": ["Our DFT code projects the states on free atoms' orbitals, made orthogonal by Löwdin's method, and our own script averages over energy, so counts and shares are approximate.", "A shell's centre is the mean energy of the middle 80% of its filled states, over all its element's atoms, and its marks are the means around their 10% and 90% points. Its count includes its share of the bonds, so a formally empty shell has one too.", "What a shell has below the lowest energy that is counted, as in the 2s bands of N, O and F, is left out, so its count can be short.", "r²SCAN puts Gd's filled 4f states about 3 eV too high, and its empty ones too low.", "Energies are from the Fermi level, and states are counted down to −12 eV, or −17 for Ga 4s. A shell may have gaps between its marks, so its centre is a mean and needn't be a level. Weight in a distant band can pull a mark far out, and the centre too.", "Densities of states are of both spins, and are converged to about 5%, except beside narrow peaks and in dips. Those at the Fermi level are averaged over about 0.1 eV, so beside a steep edge they take in its tail.", "The rest of the states lies in shells that aren't named, such as most elements' outer s, or in no orbital, as between the atoms. Most metals' empty p shells aren't projected on, so their neighbours' counts and shares take in part of that weight.", "The d shell of Gd is wide enough to take in part of the neighbours' states, so its weight in the filled states and at the Fermi level can be too high.", "These states are calculated without spin–orbit coupling, which would split Gd 4f.", "The remaining notes are on the crystal's structure and ground state.", "r²SCAN can choose the wrong magnetic order in a metal."], "caution": "The crystal's structure or ground state is in some doubt; see the notes after the results.", "structure": {"cell": {"a": 4.755}, "sites": [["Gd", "3c", 0, 0.5, 0.5], ["Ga", "1a", 0, 0, 0], ["O", "1b", 0.5, 0.5, 0.5]], "relaxed_in": "r²SCAN", "starting_structure": "a calculated one, made by putting other elements into a structure from the Materials Project or the Crystallography Open Database and relaxing it with the learned potential PET-OMat"}, "values": {"filled_shells": {"Gd 5d": {"electrons_per_atom": 2.0, "centre_eV": -2.27, "lower_mark_eV": -6.7, "upper_mark_eV": -0.4}, "Gd 4f": {"electrons_per_atom": 7.0, "centre_eV": -5.67, "lower_mark_eV": -5.9, "upper_mark_eV": -5.4}, "Ga 4s": {"electrons_per_atom": 1.2, "centre_eV": -6.33, "lower_mark_eV": -6.9, "upper_mark_eV": -5.1}, "Ga 4p": {"electrons_per_atom": 2.4, "centre_eV": -1.85, "lower_mark_eV": -2.9, "upper_mark_eV": -1.1}, "O 2p": {"electrons_per_atom": 4.8, "centre_eV": -6.46, "lower_mark_eV": -7.3, "upper_mark_eV": -5.1}}, "states_at_the_fermi_level_per_eV_per_atom": 0.41, "mean_states_per_eV_per_atom_in_ranges_from_the_fermi_level": {"−1.5 to 0 eV": 0.53, "−0.3 to 0 eV": 0.32, "0 to 0.3 eV": 0.51, "0 to 1.5 eV": 2.27}, "shares_at_the_fermi_level_percent": {"Gd 5d": 73, "Gd 4f": 10, "Ga 4p": 8, "O 2p": 2, "Ga 4s": 2, "the rest": 6}, "states_at_the_fermi_level_per_eV_per_atom_of_its_element": {"Gd 5d": 0.5, "Gd 4f": 0.067, "Ga 4s": 0.034, "Ga 4p": 0.16, "O 2p": 0.05}}, "ground_state": {"method": "r²SCAN", "program": "our DFT code", "energy_above_hull_meV_per_atom": 55, "magnetic_order": "antiferromagnetic"}, "notes_on_the_results": {"notes": ["Within 1.5 eV of the Fermi level the density of states, per eV and atom and averaged over about 0.1 eV, is highest (9.17) at the upper end of that range. Within 1.5 eV of the Fermi level it is lowest (0.31) at −0.20 eV.", "The remaining notes are on the crystal's structure and ground state.", "In its magnetic order, a distortion strains the crystal by up to 1.5%, which is averaged out in the structure that is given."]}, "run_times": {"this_property": ["Our DFT code, r²SCAN single point with density of states (10 atoms, 7×7×7 k-mesh, 12×12×12 k-mesh for the density of states, spin-polarised): 40 s on 16 vCPUs (AMD EPYC)."]}}